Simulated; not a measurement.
{"formula": "Ti2Ni2Rh2GaAl", "space_group": "P-4m2", "property": "optical response and colour of a metal", "method": {"name": "r²SCAN", "program": "dft", "known_error": "In our tests on 21 metals, its reflectance near 633 nm missed the measured one by 4 percentage points in the median, but by 19 to 28 in copper, TiN and AuAl₂, and in an earlier test by 38 in VN."}, "notes": ["The spectrum is that of independent particles, without local fields or spin–orbit coupling. The free electrons' damping isn't calculated, but taken as 0.1 eV. The transitions between bands are smeared by 0.1 eV, and their lifetimes, which would smooth peaks and dips, are left out.", "A reflectance is a flat surface's at normal incidence, and the colour is that of its mirror reflection in daylight. They and ε are means over polarisations. The film is free-standing and has that mean ε, and the sunlight is AM1.5G. The sphere is far smaller than the wavelength, and a value for a range is a mean over photon energy. The dip is the lowest clear local minimum from 390 to 750 nm, and its place is only rough.", "The lowest plasmon is taken as the first energy at which ε₁ rises through zero with an ε₂ under 2, or under 5 if that zero is sharp. The strongest peak of energy loss can lie far higher. Over 8 eV ε₁ often grazes zero, so the plasmon can be many eV wide, and another zero could have counted. Its energy hasn't been tested against measurement."], "caution": "The crystal's structure or ground state is in some doubt; see the notes after the results.", "values": {"unscreened_plasma_energy_of_free_electrons_eV": 2.01, "least_unscreened_plasma_energy_over_polarisations_eV": 1.71, "polarisation_of_plasmon_and_onset": "along c", "lowest_plasmon_eV": 16.9, "interband_onset_eV": null, "reflectance_percent": {"450 nm": 50, "550 nm": 55, "633 nm": 50, "650 nm": 50}, "permittivity_at_633_nm": {"ε1": 11, "ε2": 22}, "dip_in_reflectance": {"wavelength_nm": 440, "reflectance_percent": 50}, "interband_ε2": {"0.5 eV": 42, "0.75 eV": 29, "1 eV": 28, "1.25 eV": 26, "1.5 eV": 28, "2 eV": 22, "3 eV": 20, "5 eV": 10}, "colour_CIELAB": {"L*": 78, "a*": -6, "b*": 3, "C*": 6}, "sunlight_absorbed_by_an_opaque_piece_percent": 46, "daylight_through_a_10_nm_film_percent": 16, "width_of_hyperbolic_range_eV": 0.0, "absorption_of_a_small_sphere_in_water_um2_per_um3": {"400 to 700 nm": 10, "700 to 1350 nm": 3.8}, "mean_interband_ε2_from_800_to_2500_nm": 29}, "structure": {"cell": {"a": 3.918, "c": 6.936}, "sites": [["Ti", "1a", 0, 0, 0], ["Ti", "1c", 0.5, 0.5, 0.5], ["Ni", "2g", 0, 0.5, 0.2492], ["Rh", "2g", 0, 0.5, 0.7472], ["Ga", "1b", 0.5, 0.5, 0], ["Al", "1d", 0, 0, 0.5]], "relaxed_in": "r²SCAN", "starting_structure": "a calculated one from the Open Quantum Materials Database"}, "ground_state": {"method": "r²SCAN", "program": "dft", "energy_above_hull_meV_per_atom": 56, "magnetic_order": "none"}, "notes_on_the_results": {"notes": ["The free electrons' plasma energy is 2.01 eV (1.7 across c and 2.5 along c). The plasmon is given for light polarised along c, where the crystal conducts best. That polarisation's ε₁ first rises through zero at 0.78 eV, but with an ε₂ of 30 that is too damped to count as a plasmon. The lowest zero that is sharp, or has little loss, is the plasmon at 16.90 eV.", "Up to 8 eV, the mean ε₂ of the transitions between bands has a local peak of 29 at 2.3 eV. For light polarised along c, the ε₂ of the transitions between bands is already over 1 at 0.3 eV, the lowest energy that is looked at, so no onset is given. A clear window, in which it stays under 1 just above the plasmon, is looked for only where the plasmon lies under 5 eV.", "At 633 nm, by axis, ε is 12 + 26i across c and 9.1 + 15i along c. Depending on the polarisation, it reflects 54% across c and 43% along c, a contrast of 10 points by the unrounded values.", "The absorption of a small sphere of it in water has no strong, clear peak between 0.5 and 5 eV, but rises to 52 μm² per μm³ by 5 eV. The sphere's plasmon needs ε₁ near −3.5 and a small ε₂.", "From 0.3 eV, the lowest energy that is looked at, to 0.77 eV, ε₁ is negative for one polarisation and positive for another, and that is the widest of several such stretches. But to count as hyperbolic it has to be larger in size than ε₂ in both, and no such range is 0.05 eV wide. Within that stretch it comes nearest at 0.49 eV, where ε is 22 + 36i across c and −40 + 65i along c.", "The remaining notes are on the crystal's structure and ground state.", "The crystal's relaxation moved far from the starting structure."]}, "run_times": {"this_property": ["r²SCAN single point with independent-particle optics (8 atoms, 576 k-points, 121 bands, k·p interpolation between the k-points): 98 s on 4 vCPUs (AMD EPYC)."]}}